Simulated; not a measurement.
{"material": "amorphous SiO₂/largely crystalline HfO₂ with an oxide layer of 50% La and 50% Sr", "family": "dipole layers between amorphous silica and largely crystalline hafnia", "design": {"dopant": "La", "codopant": "Sr", "share": 50}, "added_cations_1e14_per_cm2": {"La": 3.63, "Sr": 3.63}, "method": "Learned potentials made this structure. NEP89 quenched the two films, and PET-MAD relaxed them, and then, with every mass set to 25 u, melted the middle of the stack at 5000 K, held it at 3200 K for 4.5 ps, cooled it to 1400 K in 9 ps and then to 100 K, and relaxed it. r²SCAN at 500 eV (PAW, Γ point, dipole correction) then relaxed it for up to 12 steps, towards 0.12 eV/Å. Atoms tagged 0 stayed where the potentials put them, and those tagged 2 moved as one body. The undoped stacks' and crystalline oxides' values were calculated beforehand in the DFT code, with the same PAW files. A threshold shift is the vacuum step of a blank, which is the same stack with a layer of HfO₂, less this stack's.", "check_against_measurements": "This method missed its check: for six elements, differences between mean shifts were 0.32 V off, where 0.25 was allowed and predicting no change gives 0.44. That supports a large change's direction, and not its size. The other quantities are unchecked. Measured with Sr alone, in other stacks: the most negative of five caps of unknown dose (Kirsch et al., Applied Physics Letters, 2008), whose shifts were 0.25 to 0.6 V in size (Sivasubramani et al., VLSI Symposium 2007).", "limits": "There is no silicon channel, gate metal or fixed charge, and the layer was put at the interface by hand. The potentials have no explicit long-range electrostatics. PET-MAD's energies favour large dipoles more than r²SCAN's do, so it probably exaggerates differences between layers. The slab's free faces can set its gap. The melt's height is fixed by an assumed volume for each oxide, which the added thickness mostly repeats.", "note": "This is one small glass. Its step scatters from glass to glass by 0.6 to 1.2 V, depending on the layer, so only the mean of many is a prediction. A state's shares are as the DFT code divides it among the atoms, and another division would give other shares.", "zero_of_the_shifts": "The blank only adds HfO₂ to HfO₂, which should shift nothing, yet its vacuum step lies 0.26 ± 0.05 V from that of the stack with no layer, for an unknown cause. So the zero of these shifts is unsure by about that much, and those from the blank were mostly more negative than the measured ones.", "threshold_shift_of_all_cells_V": {"mean": -0.976, "standard_error": 0.083, "cells": 127, "mean_from_the_stack_with_no_layer": -0.716}, "r2SCAN": {"vacuum_step_hafnia_less_silica_eV": 0.753, "slab_gap_eV": 3.248, "highest_filled_state_shares": {"O": 0.93, "Si": 0.0, "Hf": 0.03, "Sr": 0.01, "La": 0.03}, "lowest_empty_state_shares": {"O": 0.68, "Si": 0.26, "Hf": 0.0, "Sr": 0.05, "La": 0.01}, "threshold_shift_V": -2.148, "largest_force_left_eV_per_angstrom": 0.071, "dopants": {"La": {"effective_coordination_number": 4.89, "oxygen_bond_angstrom": 2.373, "share_of_its_oxygens_on_Si": 0.25, "share_of_its_oxygens_on_Hf": 0.69}, "Sr": {"effective_coordination_number": 4.75, "oxygen_bond_angstrom": 2.475, "share_of_its_oxygens_on_Si": 0.39, "share_of_its_oxygens_on_Hf": 0.56}}, "Si_O_Si_bridges": 45, "oxygens_on_one_Si": 6, "O_O_bonds": 0}, "structure_from_the_learned_potentials": {"cell_angstrom": [10.5, 10.5, 29.0], "elements": "O O Si O Si O O O O O Si Si O O O O O O O Si O O Si O O O O O Si O O O O Si O Si O Si O O Si O O O Si O O O Si O Si Si Si Si Si O O O O O O O O O Si Si Si Si O Si O Si O O O Hf O O O O O O O Hf Hf O O O O O Hf Hf O O O O O O Hf Hf O O Hf O Hf O O Hf Hf O Hf Hf O O Hf O Hf O O Hf O O O O O O Hf O Hf O O Hf O O O Hf O Hf Hf O O Hf Hf O Sr O La O Sr O O Sr O La O O O Sr La O O La", "tags": "111011001000011111000100110010101011101010011011010000000011000001111111212212121112222111212211112111111221122112221222212122221122111211222112111111111111111111", "positions_angstrom": [[0.458, 3.014, 11.624], [10.249, 4.308, 9.361], [1.444, 0.708, 9.193], [2.556, 7.418, 8.532], [9.842, 1.837, 11.828], [8.97, 2.166, 13.183], [2.048, 0.667, 7.705], [3.734, 3.728, 5.771], [1.364, 9.619, 9.647], [0.396, 8.59, 7.488], [4.088, 7.032, 8.182], [5.14, 9.681, 6.653], [4.251, 5.845, 7.094], [2.347, 1.567, 10.148], [5.453, 9.603, 12.704], [7.509, 3.985, 12.118], [0.222, 7.248, 9.679], [0.538, 5.624, 11.683], [7.866, 5.01, 7.382], [4.957, 4.532, 6.456], [5.914, 10.472, 7.854], [8.364, 10.439, 8.797], [1.022, 4.642, 8.345], [4.654, 8.32, 7.392], [6.58, 1.387, 12.21], [6.539, 9.618, 10.297], [7.579, 8.41, 7.683], [7.849, 2.363, 8.122], [9.713, 9.554, 12.757], [9.134, 9.117, 5.611], [10.14, 9.481, 14.296], [1.551, 3.405, 7.433], [6.933, 4.38, 9.71], [1.189, 8.236, 8.836], [8.099, 9.75, 12.506], [10.094, 6.842, 11.099], [3.994, 7.446, 12.086], [7.139, 3.821, 8.202], [4.058, 4.814, 11.516], [9.204, 5.132, 5.239], [0.712, 4.327, 10.72], [6.347, 9.361, 5.577], [3.873, 10.435, 5.98], [2.03, 4.634, 9.68], [6.681, 10.228, 11.869], [7.524, 7.031, 5.496], [6.261, 6.227, 11.597], [10.467, 1.382, 8.849], [2.306, 0.413, 6.121], [3.325, 8.976, 14.198], [7.704, 5.474, 5.834], [7.001, 9.549, 8.677], [0.225, 5.644, 5.627], [2.143, 3.384, 5.892], [7.676, 8.526, 6.058], [5.615, 3.677, 7.673], [6.231, 4.824, 5.427], [2.024, 1.841, 5.388], [4.749, 6.642, 9.589], [8.751, 1.885, 10.617], [0.423, 7.21, 5.171], [0.58, 5.734, 7.221], [1.295, 9.807, 5.456], [1.266, 4.502, 5.062], [0.193, 8.676, 5.896], [4.664, 6.237, 11.212], [7.365, 5.186, 11.067], [8.879, 1.426, 9.053], [8.66, 6.133, 10.89], [7.364, 2.64, 13.038], [6.914, 3.175, 14.474], [4.546, 8.373, 13.323], [9.178, 6.828, 22.103], [7.43, 0.227, 16.582], [7.429, 9.58, 23.876], [5.682, 8.292, 23.497], [0.685, 1.416, 16.387], [2.183, 4.308, 21.913], [5.558, 10.467, 18.426], [3.933, 1.898, 23.935], [7.353, 8.119, 20.085], [9.16, 5.283, 18.209], [0.407, 2.921, 19.9], [9.185, 3.049, 23.501], [0.43, 0.464, 22.402], [5.687, 4.3, 21.916], [0.434, 1.898, 23.93], [7.424, 2.862, 19.949], [0.406, 0.175, 20.307], [7.426, 5.4, 20.234], [9.18, 8.292, 23.495], [9.172, 9.274, 19.844], [3.926, 9.582, 23.871], [7.43, 7.14, 23.923], [3.954, 5.417, 20.1], [5.802, 5.255, 18.113], [3.726, 0.885, 16.49], [3.224, 7.962, 16.942], [7.43, 5.709, 22.396], [7.378, 1.245, 18.355], [7.55, 0.169, 20.14], [2.075, 5.575, 18.224], [5.568, 9.099, 19.842], [5.678, 2.478, 18.151], [2.163, 9.325, 19.897], [3.928, 7.142, 23.923], [3.931, 4.337, 23.868], [2.202, 4.106, 19.768], [0.426, 1.424, 18.455], [0.426, 9.583, 23.867], [3.929, 5.711, 22.396], [7.384, 6.643, 18.554], [1.017, 4.582, 15.299], [7.435, 1.896, 23.938], [3.931, 0.464, 22.409], [0.432, 4.339, 23.864], [3.998, 6.548, 18.156], [5.684, 9.55, 21.918], [2.181, 6.83, 22.099], [5.685, 3.046, 23.503], [2.184, 1.578, 22.114], [10.088, 8.114, 12.072], [5.68, 6.824, 22.106], [0.574, 8.111, 19.734], [2.178, 9.554, 21.913], [9.183, 4.303, 21.913], [2.184, 3.05, 23.499], [5.684, 1.575, 22.121], [3.958, 1.35, 18.546], [9.45, 10.413, 18.216], [9.181, 1.579, 22.117], [7.432, 0.461, 22.41], [0.411, 5.429, 20.241], [9.041, 7.85, 18.348], [0.515, 7.605, 16.616], [2.18, 8.294, 23.492], [3.875, 0.143, 20.296], [5.696, 3.947, 19.732], [0.43, 5.713, 22.391], [7.435, 4.336, 23.871], [9.175, 9.554, 21.916], [9.134, 3.944, 19.761], [0.248, 6.591, 18.412], [0.431, 7.143, 23.919], [5.312, 9.428, 16.21], [3.741, 8.073, 19.731], [1.958, 9.962, 15.932], [2.073, 0.011, 18.314], [4.081, 3.054, 10.022], [2.26, 2.663, 18.251], [3.962, 5.419, 16.163], [2.759, 3.145, 15.998], [3.957, 2.887, 20.018], [8.877, 8.947, 16.243], [10.447, 0.345, 12.025], [9.102, 2.499, 18.061], [7.509, 6.9, 16.404], [9.585, 3.082, 15.628], [2.046, 6.501, 15.225], [5.471, 7.518, 14.351], [5.705, 7.802, 18.185], [6.095, 5.52, 15.368]]}, "structure_after_r2SCAN": {"cell_angstrom": [10.5, 10.5, 29.0], "elements": "O O Si O Si O O O O O Si Si O O O O O O O Si O O Si O O O O O Si O O O O Si O Si O Si O O Si O O O Si O O O Si O Si Si Si Si Si O O O O O O O O O Si Si Si Si O Si O Si O O O Hf O O O O O O O Hf Hf O O O O O Hf Hf O O O O O O Hf Hf O O Hf O Hf O O Hf Hf O Hf Hf O O Hf O Hf O O Hf O O O O O O Hf O Hf O O Hf O O O Hf O Hf Hf O O Hf Hf O Sr O La O Sr O O Sr O La O O O Sr La O O La", "tags": "111011001000011111000100110010101011101010011011010000000011000001111111212212121112222111212211112111111221122112221222212122221122111211222112111111111111111111", "positions_angstrom": [[0.414, 2.984, 11.631], [10.245, 4.276, 9.34], [1.422, 0.701, 9.189], [2.556, 7.418, 8.532], [9.764, 1.83, 11.809], [8.812, 2.081, 13.109], [2.048, 0.667, 7.705], [3.734, 3.728, 5.771], [1.355, 9.615, 9.644], [0.396, 8.59, 7.488], [4.088, 7.032, 8.182], [5.14, 9.681, 6.653], [4.251, 5.845, 7.094], [2.308, 1.579, 10.139], [5.288, 9.511, 12.583], [7.384, 3.943, 12.123], [0.224, 7.192, 9.614], [0.529, 5.605, 11.654], [7.866, 5.01, 7.382], [4.957, 4.532, 6.456], [5.914, 10.472, 7.854], [8.343, 10.443, 8.856], [1.022, 4.642, 8.345], [4.654, 8.32, 7.392], [6.464, 1.294, 11.985], [6.443, 9.494, 10.224], [7.579, 8.41, 7.683], [7.849, 2.363, 8.122], [9.582, 9.509, 12.627], [9.134, 9.117, 5.611], [9.963, 9.357, 14.15], [1.551, 3.405, 7.433], [6.913, 4.341, 9.705], [1.189, 8.236, 8.836], [7.967, 9.663, 12.393], [10.068, 6.789, 11.026], [3.843, 7.443, 11.687], [7.139, 3.821, 8.202], [4.122, 4.743, 11.505], [9.204, 5.132, 5.239], [0.696, 4.283, 10.712], [6.347, 9.361, 5.577], [3.873, 10.435, 5.98], [2.024, 4.614, 9.686], [6.538, 10.116, 11.782], [7.524, 7.031, 5.496], [6.247, 6.233, 11.54], [10.45, 1.352, 8.814], [2.306, 0.413, 6.121], [2.971, 8.874, 13.786], [7.704, 5.474, 5.834], [7.001, 9.549, 8.677], [0.225, 5.644, 5.627], [2.143, 3.384, 5.892], [7.676, 8.526, 6.058], [5.615, 3.677, 7.673], [6.231, 4.824, 5.427], [2.024, 1.841, 5.388], [4.812, 6.491, 9.485], [8.725, 1.971, 10.566], [0.423, 7.21, 5.171], [0.58, 5.734, 7.221], [1.295, 9.807, 5.456], [1.266, 4.502, 5.062], [0.193, 8.676, 5.896], [4.663, 6.176, 11.108], [7.329, 5.146, 11.063], [8.87, 1.437, 9.046], [8.656, 6.033, 10.855], [7.207, 2.504, 12.908], [6.614, 2.901, 14.318], [4.252, 8.278, 13.036], [8.756, 6.344, 21.682], [7.02, -0.2, 16.22], [7.006, 9.097, 23.455], [5.259, 7.808, 23.076], [0.282, 1.158, 16.04], [1.76, 3.824, 21.492], [5.128, 10.068, 18.057], [3.51, 1.414, 23.514], [6.932, 7.654, 19.658], [8.788, 4.77, 17.737], [-0.001, 2.474, 19.516], [8.762, 2.566, 23.08], [0.008, -0.02, 21.981], [5.264, 3.816, 21.495], [0.012, 1.414, 23.509], [6.979, 2.407, 19.569], [-0.009, -0.298, 19.895], [7.025, 4.938, 19.792], [8.757, 7.809, 23.074], [8.786, 8.813, 19.424], [3.503, 9.098, 23.45], [7.007, 6.657, 23.502], [3.546, 4.976, 19.679], [5.368, 4.839, 17.682], [3.327, 0.559, 16.113], [2.798, 7.582, 16.547], [7.008, 5.225, 21.976], [6.918, 0.824, 17.987], [7.151, -0.306, 19.711], [1.674, 5.165, 17.813], [5.166, 8.651, 19.427], [5.253, 2.071, 17.752], [1.762, 8.875, 19.487], [3.505, 6.659, 23.502], [3.508, 3.854, 23.447], [1.783, 3.688, 19.363], [0.015, 1.0, 18.076], [0.004, 9.1, 23.446], [3.506, 5.227, 21.976], [6.962, 6.193, 18.135], [0.616, 4.292, 14.908], [7.012, 1.412, 23.516], [3.509, -0.02, 21.988], [0.01, 3.855, 23.443], [3.58, 6.137, 17.745], [5.262, 9.067, 21.497], [1.759, 6.347, 21.678], [5.262, 2.562, 23.082], [1.761, 1.094, 21.693], [10.005, 8.103, 11.915], [5.258, 6.341, 21.685], [0.192, 7.652, 19.29], [1.756, 9.07, 21.492], [8.76, 3.819, 21.492], [1.761, 2.566, 23.078], [5.261, 1.091, 21.7], [3.522, 0.952, 18.179], [9.124, 9.915, 17.775], [8.759, 1.095, 21.696], [7.01, -0.022, 21.989], [-0.028, 4.976, 19.809], [8.633, 7.366, 17.962], [0.074, 7.178, 16.2], [1.757, 7.811, 23.071], [3.448, -0.317, 19.892], [5.27, 3.515, 19.319], [0.007, 5.229, 21.97], [7.013, 3.853, 23.45], [8.752, 9.07, 21.495], [8.709, 3.482, 19.366], [-0.16, 6.137, 17.985], [0.008, 6.659, 23.498], [4.888, 9.122, 15.87], [3.339, 7.627, 19.298], [1.544, 9.648, 15.596], [1.682, -0.378, 17.934], [4.138, 2.944, 10.058], [1.859, 2.281, 17.866], [3.524, 5.044, 15.727], [2.318, 2.774, 15.596], [3.544, 2.448, 19.646], [8.475, 8.522, 15.89], [10.321, 0.314, 11.923], [8.669, 2.023, 17.747], [7.183, 6.412, 15.992], [9.179, 3.027, 15.565], [1.661, 6.182, 14.825], [5.061, 7.304, 14.032], [5.312, 7.387, 17.728], [5.661, 5.181, 14.97]]}, "run_times": ["melt and quench of 2 cells with the learned potential PET-MAD, 64 runs (162 atoms): 2,197 to 5,242 s each on 4 vCPUs (AMD EPYC, Intel Xeon).", "r²SCAN relaxation, 128 runs (162 atoms): 117 to 1,333 s each on 16 vCPUs (AMD EPYC, Intel Xeon).", "HSE06 single point, 4 runs (162 atoms): 443 to 691 s each on 16 vCPUs (AMD EPYC)."]}